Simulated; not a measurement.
{"formula": "MgGeTe2", "space_group": "R-3m", "property": "point defect", "of": {"defect": "Te vacancy"}, "method": {"name": "r²SCAN+rVV10 supercell at one k-point, searched from several starting structures in PBEsol, corrected for its size, and set against HSE06's band edges", "program": "VASP 6.6.1, with our DFT code for the band edges and the permittivity, and pydefect 0.10.1 for the correction", "known_error": "Seven anion vacancies' levels were 0.6 eV from measured ones on average; formation energies were 0.5 eV off for Schottky and Frenkel pairs, nearly all in halides, and a like calculation of neutral oxygen vacancies was 0.8 eV off."}, "notes": ["Charges from +2 to 0 were calculated, in a supercell of 48 atoms whose images lie 11.1 Å apart. There, at one mean-value k-point, away from Γ, VASP relaxed seven defect structures with PBEsol, and then, with r²SCAN+rVV10, the best at each charge that the defect held. A relaxation stops, often at its first step in the second functional, once it is predicted to gain under 4 meV more in the first or 8 meV in the second, and that gain is counted. One that runs out of steps may have up to 50 meV left. The size correction (after Kumagai and Oba) uses a static permittivity of 61 to over 200 by axis."], "caution": "Some of these results are doubtful; see the notes after them.", "structure": {"cell": {"a": 4.226, "c": 20.531}, "sites": [["Mg", "3a", 0, 0, 0], ["Ge", "3b", 0, 0, 0.5], ["Te", "6c", 0, 0, 0.2508]], "relaxed_in": "r²SCAN+rVV10", "starting_structure": "a calculated one from the Alexandria database"}, "values": {"host_band_gap_eV": 0.63, "stable_charges": [2, 0], "further_charges_may_be_stable": true, "transition_levels": [{"charges": "+2/0", "above_valence_band_eV": 0.46, "below_conduction_band_eV": 0.17}], "formation_energy_with_fermi_level_at_valence_band_top_eV": {"+2": 1.11, "0": 2.04}, "formation_energy_with_fermi_level_in_mid_gap_eV": 1.74, "growth_for_these_energies": {"favours_the_defect": "most", "chemical_potentials_from_elements_at_0_K_eV": {"Te": -0.14}, "in_equilibrium_with": ["the phases into which the crystal would decompose, in its place", "elemental Ge", "solid GeTe from Alexandria"]}, "opposite_growth": {"chemical_potentials_from_elements_at_0_K_eV": {"Te": -0.09}, "in_equilibrium_with": ["the phases into which the crystal would decompose, in its place", "solid MgTe from the Materials Project", "solid MgTe₂ from the Materials Project"], "adds_to_formation_energy_eV": 0.05}}, "ground_state": {"method": "r²SCAN+rVV10", "program": "our DFT code", "energy_above_hull_meV_per_atom": 80, "magnetic_order": "none"}, "notes_on_the_results": {"notes": ["Aligned by the mean electrostatic potential, HSE06's valence-band top lies 0.19 eV below r²SCAN+rVV10's, and its conduction-band bottom 0.02 eV above r²SCAN+rVV10's, whose gap is 0.42 eV with the supercell's settings. These values leave out spin–orbit coupling, which narrows the ground state's gap by 0.07 eV. Unless it is said below, a deep level stays put while those edges move, so its depth changes by that edge's shift.", "The level (+2/0) takes more than one electron at once (negative U), and there the charge +1 lies 0.16 eV higher by a hydrogen-like estimate.", "At a charge of +2, its 3 nearest Mg (at first 2.97 Å away) move about 0.25 Å outwards, and its 3 nearest Ge (at first 2.99 Å away) move about 0.15 Å outwards. At a charge of 0, its 3 nearest Mg (at first 2.97 Å away) move about 0.2 Å outwards, and its 3 nearest Ge (at first 2.99 Å away) move about 0.6 Å inwards.", "These energies put the crystal 80 meV per atom above its competing phases of other formulas, so it is taken as level with them, which narrows the chemical potentials' range or fixes them.", "No run was made at a negative charge, since the search stops where PBEsol shows no level of the defect's own for more electrons, so such a state isn't ruled out.", "With the Fermi level at the conduction-band bottom, Ge on Te's site and a distant vacancy of Ge together cost 2.5 eV less, so there this vacancy may turn into such a pair.", "No growth is in equilibrium with so unstable a crystal. Its own atoms' chemical potentials are on average 0.08 eV higher than those that are used, and one element's may be many times that, which would shift the formation energies, but not the levels.", "The remaining notes are on the crystal's structure and ground state.", "In r²SCAN+rVV10, a gap as narrow as this crystal's is often half the real one, or less."]}, "run_times": {"this_property": ["Our DFT code, r²SCAN single point, 2 runs (4 atoms): 5 s (108 k-points) and 5 s (392 k-points) on 4 vCPUs (AMD EPYC).", "Our DFT code, r²SCAN single point with band energies, 5 runs (4 atoms): from 5 s (242 k-points, bands at 19 k-points) to 9 s (242 k-points, bands at 150 k-points) on 4 vCPUs, summing to 33 s.", "Our DFT code, HSE06 single point with band energies (4 atoms, 196 k-points, bands at 7 k-points): 70 s on 16 vCPUs (Intel Xeon).", "Our DFT code, r²SCAN DFPT Γ-point phonons, permittivity and Born charges with their ground state (4 atoms, 196 k-points, 784-point k-mesh for the density and further k-points of its own for the field's response): 92 s on 4 vCPUs (Intel Xeon).", "Our DFT code, r²SCAN DFPT Γ-point phonons with their ground state (4 atoms, 500 k-points): 17 s on 16 vCPUs (Intel Xeon).", "pydefect, finite-size charge corrections, 6 runs: 2 to 3 s each on 4 vCPUs, summing to 15 s.", "Its runs, timed or not, include those on the perfect crystal, and any on an element, but not those behind its hull of competing phases."]}}